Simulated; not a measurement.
{"formula": "Ba4Pt2Zn3", "space_group": "C2/m", "property": "relaxed structure and formation energy", "method": {"name": "r²SCAN", "program": "dft", "known_error": "On alloys and other crystals with few anions or none in our tests, it missed measured formation enthalpies by 0.05 eV per atom and volumes by 1.5% on average. Its competing phases and elements may have used any of our builds. Put on one zero, their energies agreed within 0.13 meV per atom in nine of ten, but about one magnetic run in fifty ended in another state."}, "notes": ["A learned potential took the relaxation's first steps, and DFT finished it. No distortion of lower symmetry was looked for, except any that an order of spins or orbitals brings, so the crystal may be unstable against one.", "In our tests the cohesive energies of 22 transition metals missed by 0.4 eV per atom on average, and a compound carries its elements' errors in proportion.", "The states at the Fermi level are averaged over about 0.1 eV.", "A label such as Ba1 counts that element's sites, in the structure's order.", "The formation energy is relative to bcc Ba, fcc Pt and hcp Zn.", "Our list of phases has no other structure of this formula, so none was compared."], "values": {"formation_energy_eV_per_atom": -0.498, "energy_above_hull_meV_per_atom": 80, "cohesive_energy_eV_per_atom": 3.16, "band_gap_eV": 0.0, "states_at_fermi_level_per_eV_per_atom": 0.62, "unenhanced_sommerfeld_coefficient_mJ_per_K2_per_mol_of_atoms": 1.46, "density_g_per_cm3": 6.93, "volume_Å3_per_atom": 30.25, "magnetic_order": "antiferromagnetic", "kind_of_order_is_decided_in_this_method": true, "net_moment_μB_per_formula_unit": 0.0, "dimensions_of_bonding": 3, "is_polar": false, "nearest_neighbours_Å": {"Pt–Zn": 2.58, "Ba–Pt": 3.17}, "neighbours": {"Ba1": "3 Pt (2 at 3.28 and 1 at 3.57 Å), 4 Zn (1 at 3.39, 2 at 3.59 and 1 at 3.75 Å) and 7 Ba at 3.87 to 4.24 Å", "Ba2": "2 Pt at 3.17 and 3.47 Å, 6 Zn (2 at 3.41, 2 at 3.55 and 2 at 3.76 Å) and 4 Ba (1 at 3.69, 1 at 3.87 and 2 at 4.10 Å)", "Pt": "4 Zn (2 at 2.58 and 2 at 2.73 Å), 5 Ba at 3.17 to 3.57 Å and 1 Pt at 3.42 Å", "Zn1": "4 Pt at 2.73 Å, 2 Zn at 2.75 Å and 6 Ba (4 at 3.55 and 2 at 3.75 Å)", "Zn2": "2 Pt at 2.58 Å, 1 Zn at 2.75 Å and 7 Ba at 3.39 to 3.76 Å"}, "lowest_mixture_of_other_formulas": [{"formula": "Ba2PtZn", "space_group": "R3m", "share_of_atoms": 0.8, "formation_energy_eV_per_atom": -0.618, "structure_is_from": "Alexandria"}, {"formula": "BaZn5", "space_group": "Cmcm", "share_of_atoms": 0.133, "formation_energy_eV_per_atom": -0.26, "structure_is_from": "the Materials Project"}, {"formula": "BaPtZn", "space_group": "P6_3/mmc", "share_of_atoms": 0.067, "formation_energy_eV_per_atom": -0.738, "structure_is_from": "OQMD"}], "energy_above_that_mixture_meV_per_atom": 80}, "structure": {"cell": {"a": 17.031, "b": 4.245, "c": 8.01, "beta": 109.88}, "sites": [["Ba", "4i", 0.2336, 0, 0.1926], ["Ba", "4i", 0.426, 0, 0.6234], ["Pt", "4i", 0.4078, 0, 0.0415], ["Zn", "2a", 0, 0, 0], ["Zn", "4i", 0.092, 0, 0.776]], "relaxed_in": "r²SCAN", "before_relaxation": {"source": "a calculated one from the Alexandria database", "space_group": "C2/m", "cell": {"a": 17.362, "b": 4.284, "c": 7.984, "beta": 109.32}, "sites": [["Ba", "4i", 0.2337, 0, 0.1951], ["Ba", "4i", 0.4297, 0, 0.6323], ["Pt", "4i", 0.4035, 0, 0.0406], ["Zn", "2a", 0, 0, 0], ["Zn", "4i", 0.095, 0, 0.7686]]}}, "notes_on_the_results": {"notes": ["The hull is built from a list of measured and predicted phases of these elements, in the same method. Most of those were relaxed by a learned potential and then loosely by DFT, which in a few left the potential's cell as it was. Unlike the crystal, the competing phases and elements weren't searched for opposed orders of spins that no one atom holds, which could lower some of them.", "Each spin is spread over several atoms or lies between them. The spin density's absolute value adds up to 1.03 μB per formula unit, and the moments within atomic spheres, without their signs, to 0.10. The state that counts as parallel spins has a net moment of 0.71 μB per formula unit, though part of that state's own spin density is opposed, so that its absolute value adds up to 0.98. DFT often gives a metal weak moments that the real one lacks, so this one's may not be real.", "Its bands and formation energy have no values with spin–orbit coupling, since the run with it ended with other moments than the run without, which may or may not be the coupling's doing. Those runs have no gap, with the coupling or without it."]}, "run_times": {"relaxation_and_ground_state": ["The learned potential PET-MAD, first guess at the structure, which DFT may not use (9 atoms): 11 s on 4 vCPUs (AMD EPYC).", "r²SCAN single point, 2 runs (9 atoms): 18 s (135 k-points, light settings) and 36 s (36 k-points, spin-polarised) on 4 vCPUs (Intel Xeon).", "r²SCAN single point, 10 runs: from 9 s (9 atoms, 135 k-points, spin-polarised, light settings) to 98 s (18 atoms, 64 k-points, spin-polarised, light settings) on 16 vCPUs, summing to 5.9 min.", "r²SCAN relaxation, 2 runs (9 atoms, 160 k-points): 14 s (4 steps) and 50 s (spin-polarised, 5 steps) on 16 vCPUs (Intel Xeon).", "r²SCAN single point, 21 runs (spin-polarised): from 17 s (9 atoms, 80 k-points, light settings) to 18 min (18 atoms, 196 k-points) on 4 vCPUs (Intel Xeon), summing to 72 min.", "r²SCAN relaxation (18 atoms, 196 k-points, spin-polarised, 4 steps): 94 s on 16 vCPUs (Intel Xeon).", "r²SCAN single point with band energies (18 atoms, 196 k-points, bands at 141 k-points, spin-polarised): 94 s on 16 vCPUs (Intel Xeon).", "r²SCAN single point with density of states (18 atoms, 40 k-points, 320-point k-mesh for the density of states, spin-polarised): 13 min on 4 vCPUs (Intel Xeon).", "r²SCAN+SOC single point with density of states (18 atoms, 40 k-points, 320-point k-mesh for the density of states): 47 min on 16 vCPUs (Intel Xeon).", "Together these used 21 vCPU-hours."]}}